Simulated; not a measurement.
{"formula": "Mg30NiAlO32", "space_group": "P4/mmm", "property": "band gap", "method": {"name": "HSE06, without phonons or spin–orbit coupling", "program": "dft", "known_error": "In our tests on 44 magnetic insulators of 3d metals, HSE06 missed the measured gap, mostly an edge of absorption, by 0.7 eV on average, and was usually too wide."}, "notes": ["Whether the gap is direct is left open, since the calculated cell is nearly 32 copies of a smaller one, whose bands it folds together.", "Excitations within a partly filled d shell can absorb light far below this gap.", "The remaining notes are on the crystal's structure and ground state.", "r²SCAN+U can choose the wrong magnetic order, or give one to a crystal that really has none."], "caution": "The crystal's structure or ground state is in some doubt; see the notes after the results.", "structure": {"cell": {"a": 8.374, "c": 8.466}, "sites": [["Mg", "1a", 0, 0, 0], ["Mg", "1b", 0, 0, 0.5], ["Mg", "2e", 0, 0.5, 0.5], ["Mg", "2f", 0, 0.5, 0], ["Mg", "4j", 0.252, 0.252, 0], ["Mg", "4k", 0.2499, 0.2499, 0.5], ["Mg", "8s", 0.2505, 0, 0.249], ["Mg", "8t", 0.2528, 0.5, 0.2472], ["Ni", "1c", 0.5, 0.5, 0], ["Al", "1d", 0.5, 0.5, 0.5], ["O", "2g", 0, 0, 0.251], ["O", "2h", 0.5, 0.5, 0.2852], ["O", "4i", 0, 0.5, 0.2528], ["O", "4l", 0.2496, 0, 0], ["O", "4m", 0.2513, 0, 0.5], ["O", "4n", 0.2443, 0.5, 0], ["O", "4o", 0.2591, 0.5, 0.5], ["O", "8r", 0.2506, 0.2506, 0.2503]], "relaxed_in": "r²SCAN+U (U = 2.4 eV on Ni)", "starting_structure": "a calculated one from the Materials Project"}, "values": {"band_gap_eV": 2.65, "gap_type": null, "least_direct_gap_eV": null, "sizes_of_the_largest_moments_within_atomic_spheres_μB": {"Ni": 0.94}}, "ground_state": {"method": "r²SCAN+U", "program": "dft", "energy_above_hull_meV_per_atom": 33, "band_gap_eV": 1.79, "magnetic_order": "ferromagnetic", "kind_of_order_is_decided_in_this_method": false}, "notes_on_the_results": {"notes": ["The remaining notes are on the crystal's structure and ground state.", "The lowest calculated mixture of competing phases rests on the fitted energy of Ni, with which that metal's compounds are usually off by 0.1 eV for each of its atoms, and seldom by over 0.3. Alloys and other metal-rich compounds of Ni are left out in r²SCAN+U, and one of them might lower the mixture.", "The magnetic order is undecided, since the lowest states are too close to rank with confidence. The spins lie 8.4 Å or more apart and hardly couple, so they would be paramagnetic at all but the lowest temperatures."]}, "run_times": {"this_property": ["HSE06 single point with band energies (64 atoms, 8 k-points, bands at 3 k-points, spin-polarised): 2.1 min on 32 vCPUs (Intel Xeon)."]}}